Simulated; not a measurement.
{"formula": "LaAg2TeO6", "space_group": "P2_1/c", "property": "magnetic moments under pressure", "method": {"name": "r²SCAN, from cells of slightly less and more volume with the shape and atoms relaxed, at 0 K", "program": "dft", "known_error": "In our tests of r²SCAN on three strongly magnetic metals, the net moment's fall with pressure was within 12% of the measured one in two of them, but three times too small in YFe₂, and in 29 crystals whose d ln m/d ln V was 1 or more, another meta-GGA found no magnetic order in half, and typically differed by a factor of two in the rest."}, "notes": ["The values leave out spin–orbit coupling.", "The remaining notes are on the crystal's structure and ground state.", "Without a U, r²SCAN can turn an insulating oxide or halide with moments into a metal.", "r²SCAN can give a metal moments that are too large, or that the real one lacks, and can choose the wrong order."], "caution": "The crystal's structure or ground state is in some doubt; see the notes after the results.", "values": {"log_moment_slope_with_log_volume": 0.29, "hydrostatic_bulk_modulus_GPa": 117}, "structure": {"cell": {"a": 5.606, "b": 5.925, "c": 9.893, "beta": 123.61}, "sites": [["Ag", "4e", 0.2481, 0.0548, 0.7349], ["La", "2a", 0, 0, 0], ["Te", "2d", 0.5, 0, 0.5], ["O", "4e", 0.1561, 0.0839, 0.2875], ["O", "4e", 0.2785, 0.6833, 0.0486], ["O", "4e", 0.4245, 0.2459, 0.094]], "relaxed_in": "r²SCAN", "starting_structure": "a calculated one from the Alexandria database"}, "ground_state": {"method": "r²SCAN", "program": "dft", "energy_above_hull_meV_per_atom": 72, "magnetic_order": "ferromagnetic", "kind_of_order_is_decided_in_this_method": false}, "notes_on_the_results": {"notes": ["With 2% less and more volume (steps of 0.02 in ln V), and the shape and atoms relaxed, in the same magnetic order, the pressure changes by +2.50 and −2.20 GPa, which is a bulk modulus of 117 GPa. Each 1% of volume changes a by 0.27%, b by 0.29% and c by 0.30%, and the angles too.", "The integral of the spin density's size, which is 0.11 μB per atom, changes by −0.59% when squeezed and by +0.58% when stretched, so d ln m/d ln V is 0.29. The net moment changes by −0.001 and 0.000 μB per formula unit.", "The remaining notes are on the crystal's structure and ground state.", "The magnetic order is undecided, since the lowest states are too close to rank with confidence."]}, "run_times": {"this_property": ["r²SCAN relaxation in a fixed cell, 9 runs (20 atoms, 336 k-points, spin-polarised): from 78 s (5 steps) to 4.5 min (6 steps) on 16 vCPUs, summing to 23 min."]}}